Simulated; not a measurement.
{"material": "amorphous Sb₃₈Ge₂₀Te₂₃Se₁₉", "family": "infrared chalcogenide glasses", "design": {"base": "Sb", "second": "Se", "second_percent": 19, "third": "Ge", "third_percent": 20, "fourth": "Te", "fourth_percent": 23}, "nominal_atomic_percent": {"Ge": 20.0, "Sb": 38.0, "Se": 19.0, "Te": 23.0}, "method": "One cell of this glass, which learned potentials quenched from the melt and DFT then relaxed. One cell's values scatter about the glass's. The melts were cooled under a load, which was chosen to bring six trial glasses near their measured densities. So fast a quench leaves more disorder than a real glass has, and the composition may really crystallise or unmix. VASP then calculated the cells in r²SCAN+rVV10 at one k-point, without spin. A cell counts as relaxed if no force is over 0.15 eV/Å. A learned potential proposes how the ions follow a strain or a field, and directions in which it slides are pinned. That can leave one cell's modulus a fifth too high. The moduli are Voigt's averages, an upper bound. Neighbours are counted within 0.4 Å of the sum of their covalent radii but not across four-membered rings, and their means are over the atoms. The mean bond length averages each kind of bond's median. The formation energy is from the elements' crystals and molecules, whose runs had their own cutoff and k-meshes, with no correction. The electrons' responses are plain r²SCAN's. The spectrum is of independent electrons on a finer mesh, with the empty bands raised by HSE06's shift. Tauc's line is fitted where α is 100,000 to 400,000 per cm. The index is at 1550 nm, from that spectrum alone. The index leaves out the defects' absorption, below the Tauc gap or under 0.25 eV in r²SCAN. A nearly gapless cell's index can be a fifth from the others'.", "check_against_measurements": {"summary": "Against measurements on chalcogenide films and glasses, this method's mean error, and its root-mean-square error in a change, were: density 3% low and 4% (32 cases, and 1 with no value); Young's modulus 14% low and 20% (32 cases); index 7% high and 11% (18 cases); dielectric constant κ 4% high and 24% (8 cases, and 2 with no value); Tauc gap 22% low and 29% (27 cases). Over amorphous materials of all sorts, they were 1% high and 2% for 50 bond lengths, and 1% high and 13% for 53 coordination numbers. Between like materials the Tauc gap did no better than predicting no change. There were too few cases to judge dielectric constant κ. No formation energy or thermal conductivity was compared.", "properties": {"density": {"bar": "met", "least_change_taken_as_resolved": "10%"}, "Young's modulus": {"bar": "missed, with an error in a change of 20%, against a bar of 13% and 44% for predicting no change", "least_change_taken_as_resolved": "22%"}, "refractive index": {"bar": "missed, with an error in a change of 11%, against a bar of 3.5% and 22% for predicting no change", "least_change_taken_as_resolved": "13%"}, "mean bond length": {"bar": "missed, with an error in a change of 2.7% among films, against a bar of 2% and 22% for predicting no change", "least_change_taken_as_resolved": "4%"}, "mean coordination number": {"bar": "missed, with an error in a change of 13% (15% among films), against a bar of 10% and 69% for predicting no change", "least_change_taken_as_resolved": "17%"}}, "failed": {"Tauc gap, between like materials": "an error in a change of 29%, against a bar of 9% and 24% for predicting no change"}}, "atoms_in_the_cell": {"Ge": 20, "Sb": 38, "Se": 19, "Te": 23}, "density_g_per_cm3": 5.621, "youngs_modulus_gpa": 29.373, "mean_coordination": 2.88, "mean_bond_length_angstrom": 2.736, "formation_energy_ev_per_atom": 0.001, "static_dielectric_constant": 34.276, "refractive_index": 4.975, "tauc_gap_ev": 0.462, "bulk_modulus_gpa": 21.239, "shear_modulus_gpa": 11.569, "electronic_dielectric_constant": 19.639, "hse06_gap_between_levels_at_gamma_ev": 0.682, "failures": [], "structure_from_the_learned_potential": {"cubic_cell_side_angstrom": 14.464, "positions_angstrom": {"Ge": [[10.19, 1.91, 5.64], [14.101, 2.271, 0.528], [10.708, 1.109, 11.478], [6.675, 9.761, 2.197], [12.926, 10.84, 4.295], [5.002, 2.187, 10.826], [9.546, 0.658, 3.594], [6.435, 13.652, 1.46], [14.126, 6.768, 3.657], [7.209, 13.72, 9.337], [7.106, 8.175, 6.679], [3.989, 10.138, 7.754], [9.228, 6.938, 6.898], [12.041, 3.156, 4.578], [10.855, 0.742, 7.767], [1.629, 7.573, 7.028], [9.614, 5.429, 4.97], [11.257, 2.102, 0.73], [7.339, 1.22, 0.249], [9.97, 7.566, 12.051]], "Sb": [[12.437, 6.646, 14.38], [5.012, 6.229, 1.065], [6.914, 3.576, 12.072], [12.443, 11.802, 9.774], [14.265, 6.782, 12.198], [3.587, 2.99, 7.462], [14.224, 5.098, 1.464], [8.763, 7.824, 1.584], [4.663, 12.528, 8.732], [6.481, 7.36, 13.32], [2.852, 12.246, 14.375], [0.434, 11.904, 7.69], [11.265, 7.755, 3.18], [2.137, 13.984, 8.939], [4.433, 11.663, 11.521], [8.522, 5.606, 9.121], [5.059, 13.831, 5.861], [9.898, 12.72, 0.724], [5.536, 8.26, 8.845], [12.736, 9.277, 1.097], [2.216, 8.996, 14.108], [10.043, 11.746, 11.476], [8.763, 14.227, 12.884], [2.333, 0.195, 12.847], [10.797, 9.097, 7.29], [10.627, 12.521, 7.633], [8.954, 5.846, 13.871], [0.602, 3.851, 6.165], [13.16, 0.001, 10.741], [11.128, 3.597, 12.368], [11.191, 4.567, 9.585], [5.352, 1.473, 3.828], [8.29, 12.842, 3.187], [2.676, 0.738, 3.033], [2.66, 5.893, 10.396], [7.5, 5.777, 3.149], [5.729, 11.23, 4.507], [3.326, 9.703, 5.183]], "Se": [[4.127, 13.079, 2.214], [8.751, 2.305, 1.942], [7.309, 10.576, 6.459], [5.843, 3.099, 14.399], [5.005, 0.141, 12.072], [10.179, 9.68, 13.121], [4.837, 3.563, 5.232], [12.646, 4.992, 5.944], [5.562, 5.691, 11.512], [9.428, 1.713, 9.487], [5.732, 1.965, 8.576], [4.483, 8.74, 1.706], [1.862, 12.253, 11.518], [8.554, 3.516, 6.152], [3.914, 6.357, 8.042], [8.144, 11.355, 9.776], [0.549, 12.458, 1.159], [8.413, 7.94, 10.312], [2.447, 0.806, 6.616]], "Te": [[2.391, 2.328, 0.687], [10.223, 10.028, 4.578], [13.262, 1.528, 8.384], [0.34, 5.784, 8.653], [13.922, 14.041, 13.883], [1.752, 9.715, 9.046], [7.765, 14.033, 6.659], [1.642, 11.966, 5.084], [0.728, 8.948, 2.437], [2.222, 6.088, 14.121], [2.514, 3.014, 10.775], [5.687, 7.226, 4.769], [14.341, 9.577, 12.506], [3.923, 8.825, 11.752], [6.784, 11.457, 0.02], [13.929, 3.233, 12.384], [14.247, 1.926, 4.085], [11.755, 14.387, 2.313], [11.451, 4.311, 2.28], [13.441, 8.902, 6.209], [1.959, 5.799, 4.609], [12.004, 7.229, 10.361], [12.616, 13.138, 5.734]]}}, "structure_relaxed_by_dft": {"cubic_cell_side_angstrom": 14.591, "positions_angstrom": {"Ge": [[10.256, 2.031, 5.672], [14.286, 2.508, 0.578], [10.99, 1.037, 11.45], [6.873, 9.78, 2.368], [13.003, 11.002, 4.226], [5.046, 2.207, 11.05], [9.765, 0.658, 3.612], [6.308, 13.719, 1.536], [14.205, 6.982, 3.796], [7.306, 13.841, 9.389], [7.22, 8.215, 6.716], [4.102, 10.158, 7.956], [9.394, 7.012, 6.941], [11.417, 4.03, 4.705], [11.053, 0.888, 7.77], [1.788, 7.562, 7.109], [9.363, 5.33, 5.157], [10.864, 1.672, 0.406], [7.216, 1.25, 0.284], [10.126, 7.665, 12.086]], "Sb": [[12.66, 6.567, 14.471], [5.074, 6.54, 0.921], [7.078, 3.63, 12.176], [12.607, 12.061, 9.88], [14.438, 6.832, 12.245], [3.494, 2.822, 7.62], [14.384, 5.137, 1.662], [8.74, 7.684, 1.577], [4.751, 12.581, 8.901], [6.658, 7.523, 13.259], [2.77, 12.395, 0.028], [0.488, 11.854, 7.759], [11.215, 7.734, 3.157], [2.159, 13.949, 9.112], [4.61, 11.794, 11.738], [8.634, 5.64, 9.135], [5.025, 13.825, 5.989], [9.794, 12.515, 0.866], [5.671, 8.193, 8.929], [12.734, 9.23, 1.015], [2.259, 9.144, 14.214], [10.165, 12.027, 11.569], [9.188, 0.007, 13.339], [2.347, 0.248, 13.077], [10.949, 9.225, 7.148], [10.93, 12.798, 7.621], [9.065, 5.893, 13.888], [0.676, 3.844, 5.928], [13.483, 0.157, 10.714], [11.269, 3.544, 12.425], [11.304, 4.534, 9.647], [4.845, 1.276, 3.878], [8.298, 13.047, 3.277], [2.085, 0.582, 3.082], [2.689, 5.984, 10.396], [7.534, 5.575, 3.198], [5.776, 11.301, 4.593], [3.465, 9.748, 5.375]], "Se": [[4.076, 13.017, 2.35], [8.849, 2.286, 1.999], [7.373, 10.629, 6.588], [6.015, 3.372, 14.535], [5.043, 0.257, 12.456], [10.27, 9.839, 13.087], [4.672, 3.38, 5.349], [12.974, 5.134, 6.134], [5.753, 5.74, 11.547], [9.577, 1.652, 9.536], [5.635, 1.774, 8.766], [4.591, 8.986, 1.738], [2.046, 12.353, 11.71], [8.372, 3.392, 6.283], [4.008, 6.297, 8.07], [8.356, 11.509, 9.79], [0.356, 12.478, 1.036], [8.628, 8.021, 10.266], [2.32, 0.668, 6.764]], "Te": [[2.486, 2.283, 0.799], [10.281, 10.19, 4.537], [13.418, 1.771, 8.361], [0.416, 5.782, 8.719], [13.903, 14.143, 13.877], [1.823, 9.745, 9.196], [7.752, 14.162, 6.694], [1.758, 11.97, 5.166], [0.616, 9.082, 2.397], [2.447, 6.216, 14.296], [2.582, 3.144, 11.005], [5.825, 7.137, 4.815], [14.452, 9.634, 12.686], [4.006, 8.994, 11.874], [7.039, 11.501, 0.146], [14.078, 3.404, 12.445], [14.34, 2.243, 3.82], [11.87, 14.483, 2.211], [11.609, 4.495, 2.149], [13.616, 9.066, 6.169], [2.017, 6.002, 4.595], [12.187, 7.181, 10.427], [12.906, 13.323, 5.696]]}}, "run_times": ["melt and quench on a learned NEP in LAMMPS, and an anneal on PET-MAD-S 1.6, 6 runs (100 atoms): 840 to 1,222 s each on 4 vCPUs (AMD EPYC, Intel Xeon).", "r²SCAN+rVV10 relaxation in VASP, 6 runs (100 atoms): 525 to 1,964 s each on 16 vCPUs (AMD EPYC).", "r²SCAN response to a field in VASP, 3 runs (100 atoms): 1,780 to 8,132 s each on 16 vCPUs (AMD EPYC, Intel Xeon).", "r²SCAN+rVV10 force constants in VASP, 3 runs (100 atoms): 454 to 710 s each on 16 vCPUs (AMD EPYC, Intel Xeon).", "r²SCAN+rVV10 elastic constants in VASP, 6 runs (100 atoms): 807 to 1,702 s each on 16 vCPUs (AMD EPYC, Intel Xeon).", "HSE06 levels in VASP, 4 runs (100 atoms): 152 to 199 s each on 16 vCPUs (Intel Xeon).", "r²SCAN optical spectrum in VASP, 4 runs (100 atoms): 353 to 640 s each on 16 vCPUs (AMD EPYC, Intel Xeon).", "r²SCAN response to a field in VASP, with no result: 7,525 s on 16 vCPUs (Intel Xeon)."]}